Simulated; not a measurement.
{"material": "amorphous Al₅₆Y₃₄Si₁₀ oxide", "family": "silicate, aluminate and oxynitride glasses", "design": {"Al": 56, "Mg": 0, "Sr": 0, "La": 0, "Y": 34, "Sc": 0, "Ta": 0, "Ti": 0, "nitrogen": 0}, "nominal_atomic_percent": {"Al": 21.96, "Y": 13.33, "Si": 3.92, "O": 60.78}, "method": "A learned potential (a NEP fitted to r²SCAN) cooled 16 melts of about 399 atoms from 3368 K at 7 K/ps in LAMMPS. Anions were kept from pairing in the melts, and any percentage of N in the name is of the anions. The densities and neighbours are the potential's, at 300 K, over the 16 that stayed amorphous. The mean coordination counts the anions around a cation, which lie within 2.4 Å of Al, 2.1 Å of Si and 3 Å of Y. The neighbours are counted in the same way. The rest are means over small cells, which the potential quenched faster. r²SCAN in the DFT code relaxed the atoms without spin, in a cell whose volume the potential had set, and HSE06 was run on the result. A gap lies between a cell's highest filled and lowest empty levels at Γ, so tail and defect states count. The formation energy is from the elements' crystals and O₂ and N₂ molecules, with no correction. The quench is many orders of magnitude faster than any real melt's, and the glass has no hydrogen or pores, so a deposited film may be denser or lighter. This composition may crystallise or unmix when it is really melted.", "check_against_measurements": {"summary": "This method's density was compared with 56 measurements on bulk silicate, aluminate and oxynitride glasses, of which 23 were new after the potential's last refit. It was 4% low on average and 11% low at worst, in the only glass with Ta, and a change between two glasses was off by 3.7% (root mean square). Only one glass had Ti, and every one with nitrogen also had Mg, Sr, Sc, Y or La. The number density is the same quantity over the known mean mass, so it has the same errors. No deposited film was compared, and nor was any gap, formation energy or coordination number.", "properties": {"density": {"bar": "met", "least_change_taken_as_resolved": "8%"}, "number density": {"bar": "met", "least_change_taken_as_resolved": "8%"}}}, "density_g_per_cm3": {"mean": 3.758, "standard_error": 0.009}, "atoms_per_nm3": {"mean": 79.105, "standard_error": 0.198}, "mean_coordination": {"mean": 5.095, "standard_error": 0.015}, "formation_energy_ev_per_atom": {"mean": -3.346, "standard_error": 0.005}, "r2scan_gap_ev": {"mean": 4.218, "standard_error": 0.106}, "hse06_gap_ev": {"mean": 5.258, "standard_error": 0.104}, "each_glass_density_g_per_cm3": [3.772, 3.749, 3.819, 3.73, 3.731, 3.73, 3.801, 3.804, 3.774, 3.726, 3.694, 3.764, 3.778, 3.709, 3.757, 3.786], "neighbours": {"Al": {"O": {"number": 4.306, "distance_angstrom": 1.807}}, "Si": {"O": {"number": 4.016, "distance_angstrom": 1.64}}, "Y": {"O": {"number": 6.712, "distance_angstrom": 2.38}}}, "small_cells": {"asked": 6, "relaxed": 6, "with_hse06": 6, "whose_relaxation_ended_early": 0, "with_crystalline_order": 0}, "run_times": ["a learned potential's quench at 7 K/ps in LAMMPS, 4 melts to a run, 4 runs (398 to 403 atoms): 2,884 to 2,989 s each on 4 vCPUs (Intel Xeon).", "a learned potential's quench of 6 small cells in LAMMPS (79 atoms): 196 s on 4 vCPUs (AMD EPYC).", "r²SCAN relaxation, 6 runs (79 atoms): 36 to 67 s each on 16 vCPUs (Intel Xeon).", "r²SCAN single point, 6 runs (79 atoms): 7 to 13 s each on 16 vCPUs (Intel Xeon).", "HSE06 single point, 6 runs (79 atoms): 18 to 35 s each on 16 vCPUs (Intel Xeon)."]}